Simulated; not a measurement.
{"formula": "Zr5Si3", "space_group": "P6_3/mcm", "property": "dilute substitutional solute", "of": {"solute": "B", "on_the_site_of": "Si"}, "method": {"name": "r²SCAN supercell, relaxed in a fixed cell and corrected for its strain", "program": "dft", "known_error": "In pure non-magnetic metals, plain r²SCAN missed 22 measured heats of solution by 0.13 eV on average and up to 0.5, 32 changes of volume by 0.6 Å³ and up to 3.8, with transition metals' the worst, and 18 bindings with a vacancy by 0.07 eV and up to 0.2, and all three heats at saturation were 0.3 to 0.7 eV too high; no compound was checked."}, "notes": ["One atom of B took the place of one of Si in a supercell of 48 atoms that repeats every 9.7 Å, and the atoms were relaxed in the fixed cell.", "An element's sites are numbered in the order in which the structure lists them."], "values": {"replaces": "Si", "heat_of_solution_from_its_element_eV": -0.09, "chemical_potential_of_the_replaced_atom_for_that_heat_from_its_element_eV": -1.84, "heat_of_solution_at_saturation_eV": 1.35, "change_of_volume_Å3_per_solute_atom": -7.4, "strongest_binding_with_a_neighbouring_vacancy_that_is_not_rare_at_that_chemical_potential_eV": 0.05, "that_vacancy_is_of": "Zr"}, "structure": {"cell": {"a": 7.998, "c": 5.572}, "sites": [["Zr", "4d", "1/3", "2/3", 0], ["Zr", "6g", 0.2544, 0, 0.25], ["Si", "6g", 0.6114, 0, 0.25]], "relaxed_in": "r²SCAN", "starting_structure": "a measured one from the Crystallography Open Database"}, "ground_state": {"method": "r²SCAN", "program": "dft", "energy_above_hull_meV_per_atom": 22, "magnetic_order": "none"}, "notes_on_the_results": {"notes": ["Its heat of solution on Si is −0.09 eV, counted from α-rhombohedral B (space group R-3m), so dissolving it gives off heat. By these energies the host lies above a mixture of other phases, and so can't grow in equilibrium. The conditions that those would set stand in for its growth, with a chemical potential, counted from the element at 0 K, of −1.84 eV for Si. At saturation the heat on Si is 1.35 eV, with chemical potentials, counted from the elements at 0 K, of −1.43 eV for B and −1.84 eV for Si, in equilibrium with solid Zr₃Si₂ from the Materials Project, solid Zr₂Si from the Materials Project and solid ZrB₂ from the Materials Project. The higher the heat at saturation, the less dissolves there. The other elements' sites weren't calculated, and may be cheaper. The host lies 22 meV per atom above its competing phases of other formulas, and is taken as level with them for the chemical potentials, which is a convention: setting them by the host and some of those phases could move a heat by many times that much.", "Relaxing moves the nearest atoms: 9 Zr by 0.07 Å inwards on average. The B ends 0.11 Å off the site, and as nearest neighbours has 9 Zr at 2.57 to 2.90 Å. By the cell's stress and the host's bulk modulus, each atom of B would shrink the crystal by 7.4 Å³, or 38% of a mean atom's volume. For the fixed cell's strain, 0.02 eV has been taken off its energy there. This state has no moments, and no run started with one on the solute.", "Its binding energy with a vacancy of Zr1 at 2.84 Å is 0.05 eV, so they attract. There the B, which is on Si, moves 0.19 Å away from the empty site. With other neighbours it is 0.29 eV for Zr2 at 2.86 Å, 0.08 eV for Zr2 at 2.99 Å, 0.05 eV for Si at 3.31 Å and −0.24 eV for Zr2 at 2.73 Å. Each is counted from the solute and the vacancy in cells of their own, with every cell corrected for its strain. A lone vacancy takes 2.26 eV on Si, 2.54 eV on Zr1 and 3.52 eV on Zr2, in the growth for which the heat of solution is given. A kind that takes over 0.3 eV more than the cheapest is rare, and its binding doesn't count.", "No site between the atoms was calculated, and B usually prefers one in a metal. Each cell was relaxed again after the B, or a lone vacancy's neighbour, had been pushed 0.3 Å off its place, so that no symmetry could hold it. That gained no more than 0.02 eV. A lower form may still have been missed. Zero-point motion and the entropy of vibrations are left out."]}, "run_times": {"this_property": ["Choice of a supercell: 3 s on 16 vCPUs (AMD EPYC).", "r²SCAN single point (16 atoms, 588 k-points): 13 s on 16 vCPUs (AMD EPYC).", "r²SCAN single point, 20 runs: from 13 s (16 atoms, 588 k-points) to 4.8 min (47 atoms, 196 k-points, spin-polarised) on 16 vCPUs, summing to 31 min.", "r²SCAN relaxation in a fixed cell, 28 runs (3×3×3 k-mesh): from 25 s (48 atoms, 4 steps) to 1.9 min (47 atoms, spin-polarised, 5 steps) on 16 vCPUs, summing to 22 min.", "Together these used 14 vCPU-hours.", "Its runs, timed or not, include those on the perfect crystal, but not any shared ones behind its elements' energies and its competing phases."]}}